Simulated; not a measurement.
{"formula": "RbV(HPO3)2", "space_group": "Cmc2_1", "property": "lattice thermal conductivity", "of": {"temperature_K": 300}, "method": {"name": "the phonons' Boltzmann equation with three-phonon, four-phonon and isotope scattering but none by spins, and wave-like tunnelling between branches, on forces from r²SCAN+U", "program": "The DFT code, phono3py 4.13 and FourPhonon 1.3, with our own scripts for the force constants", "known_error": "In our test of r²SCAN near 300 K on 44 crystals that are bonded in three dimensions, it lay typically 13% above single crystals' measured values and 50% above polycrystals', and one in ten was off by a factor of 2. None of those was a metal or a magnet, or held hydrogen."}, "notes": ["The crystal is taken as perfectly ordered, and any mixing of its elements on one kind of site, as in a solid solution, would usually lower the conductivity, and greatly if their masses differ widely.", "The conductivity is a mean over directions, for the perfect lattice as it is at 0 K, whether or not that survives to this temperature.", "The force constants were fitted to the forces in 70 randomly displaced supercells, with Born charges found by perturbation theory with PBEsol+U, on the crystal as relaxed in that, with a U of 2.4 eV on V.", "The forces are those of the ferromagnetic state that was calculated, at 0 K. Heat that the spins carry is left out, and so is their scattering of phonons. That scattering would lower the lattice's part, above all where the spins are disordered. In our test at 300 K, MnF₂, MnO and MnTe, and NiO and Fe₂O₃ with a U, came out at 0.7 to 1.4 times their measured conductivities, but Cr₂O₃ at 3.4 times.", "The strongest bonds set the cubic forces' share, which says little of a loosely held atom.", "The carriers' medians are weighted by the heat that each mode carries, and that of the free path needn't be the product of the other two. These medians follow whichever modes still carry the heat, so more scattering can raise them.", "The carriers' speed along a direction is only its part that way, and the figures that name no direction are of the mean.", "Branches are counted from the lowest at each wavevector.", "The phonons' mesh has 270 wavevectors, and a listed mode's share of the heat is that of all its equivalent wavevectors together. The modes nearest Γ also stand for the longer waves that the mesh misses, so their shares, and those of the lowest frequencies, depend on the mesh. The four-phonon rates are sampled at random, so the lifetime and share of a mode that is scattered mostly that way can be far off.", "Tunnelling between branches is in the conductivity, and is left out of the shares of the heat and of the medians.", "Hydrogen's zero-point motion is large, and its effect on the force constants is left out. In our test, r²SCAN gave LiH 1.5 times its measured conductivity, and NaH 3 times a pressed pellet's.", "An element's sites are numbered in the order in which the structure lists them.", "The heat capacity and the diffusivity too are the vibrations' alone.", "Wavevectors q are in the reciprocal axes of the conventional cell.", "The remaining notes are on the crystal's structure and ground state.", "In our tests on oxides, the gap in r²SCAN with a U missed measured ones by 0.5 eV on average, and was about as often too wide as too narrow.", "r²SCAN+U can choose the wrong magnetic order, or give one to a crystal that really has none.", "With a U, an order of the d orbitals can distort a crystal far more than it really does."], "caution": "Some of these results are doubtful; see the notes after them.", "values": {"conductivity_W_per_m_K": 2.2, "conductivity_by_axis_W_per_m_K": {"a": 2.8, "b": 2.9, "c": 1.1}, "isotopically_pure_conductivity_W_per_m_K": 2.2, "conductivity_in_100_nm_grains_W_per_m_K": 1.9, "conductivity_by_axis_within_one_100_nm_grain_W_per_m_K": {"a": 2.5, "b": 2.5, "c": 0.94}, "frequency_below_which_heat_is_carried_in_100_nm_grains_cm-1": {"50%": 68, "90%": 199}, "percent_of_heat_by_the_lowest_three_branches_in_100_nm_grains": 37, "lattice_thermal_diffusivity_mm2_per_s": 1.2, "isochoric_heat_capacity_MJ_per_m3_K": 1.91, "heat_carriers": {"median_free_path_nm": 8.5, "median_speed_km_per_s": 2.7, "median_lifetime_ps": 4.1, "percent_of_heat_capacity_that_carries_half_the_heat": 1.8}, "heat_carriers_along_the_best_direction": {"median_speed_km_per_s": 2.5, "median_lifetime_ps": 4.0, "percent_of_heat_capacity_that_carries_half_the_heat": 1.0}, "heat_carriers_along_the_worst_direction": {"median_speed_km_per_s": 2.0, "median_lifetime_ps": 8.1, "percent_of_heat_capacity_that_carries_half_the_heat": 0.2}, "frequency_below_which_heat_is_carried_cm-1": {"50%": 62, "90%": 171}, "percent_of_heat_by_frequency_cm-1": {"0 to 50": 34, "50 to 100": 29, "100 to 150": 22, "150 to 200": 7, "200 to 250": 3, "250 to 300": 1, "over 300": 4}, "percent_of_heat_by_branch": {"1": 14, "2": 19, "3": 10, "4": 5, "5": 11, "6": 2, "7 to 72": 40}, "modes_that_carry_the_most_heat": [{"branch": 5, "at": "q = (1/9, 0, 1/3)", "equivalent_wavevectors": 4, "frequency_cm-1": 55, "speed_km_per_s": 4.6, "lifetime_ps": 8.3, "percent_of_heat": 3.3}, {"branch": 3, "at": "q = (0, 1/5, 0)", "equivalent_wavevectors": 2, "frequency_cm-1": 47, "speed_km_per_s": 5.8, "lifetime_ps": 10, "percent_of_heat": 3.1}, {"branch": 5, "at": "q = (0, 1/5, 1/3)", "equivalent_wavevectors": 4, "frequency_cm-1": 52, "speed_km_per_s": 4.8, "lifetime_ps": 7.2, "percent_of_heat": 3.1}, {"branch": 2, "at": "q = (1/9, 0, 0)", "equivalent_wavevectors": 2, "frequency_cm-1": 26, "speed_km_per_s": 3.6, "lifetime_ps": 22, "percent_of_heat": 2.6}, {"branch": 2, "at": "q = (0, 1/5, 0)", "equivalent_wavevectors": 2, "frequency_cm-1": 25, "speed_km_per_s": 3.4, "lifetime_ps": 24, "percent_of_heat": 2.5}, {"branch": 2, "at": "q = (1/9, 1/5, 1/3)", "equivalent_wavevectors": 8, "frequency_cm-1": 41, "speed_km_per_s": 3.0, "lifetime_ps": 8.2, "percent_of_heat": 2.4}, {"branch": 2, "at": "q = (1/9, 1/5, 0)", "equivalent_wavevectors": 4, "frequency_cm-1": 36, "speed_km_per_s": 3.4, "lifetime_ps": 12, "percent_of_heat": 2.2}, {"branch": 2, "at": "q = (0, 1/5, 1/3)", "equivalent_wavevectors": 4, "frequency_cm-1": 32, "speed_km_per_s": 3.0, "lifetime_ps": 12, "percent_of_heat": 1.9}], "heat_capacity_weighted_anharmonic_linewidth_percent_of_frequency": 3.9, "cubic_forces_at_classical_thermal_displacements_percent_of_harmonic": 15, "four_phonon_percent_of_heat_carrying_phonons_scattering": 19, "tunnelling_percent_of_conductivity": 18}, "structure": {"cell": {"a": 5.333, "b": 9.34, "c": 12.702}, "sites": [["Rb", "4a", 0, 0.1642, 0], ["V", "4a", 0, 0.1682, 0.2944], ["H", "4a", 0, 0.1671, 0.5598], ["H", "4a", 0, 0.498, 0.7391], ["P", "4a", 0, 0.1661, 0.6702], ["P", "4a", 0, 0.4977, 0.8486], ["O", "4a", 0, 0.0095, 0.7011], ["O", "4a", 0, 0.3476, 0.3879], ["O", "8b", 0.2354, 0.4177, 0.8868], ["O", "8b", 0.2377, 0.2461, 0.7015]], "relaxed_in": "r²SCAN+U (U = 1 eV on V)", "starting_structure": "a calculated one from the Materials Cloud three-dimensional crystals database, as copied in the data set Massive Atomic Diversity"}, "ground_state": {"method": "r²SCAN+U", "program": "dft", "energy_above_hull_meV_per_atom": 0, "magnetic_order": "ferromagnetic", "kind_of_order_is_decided_in_this_method": false}, "notes_on_the_results": {"notes": ["Those differ slightly, which adds to the error of any difference between the runs, and can by itself fail a check.", "The conductivity would be 25% higher without four-phonon scattering, and 2% lower in the relaxation-time approximation.", "Our own correction for the longest sound waves, which phono3py's mesh samples poorly, gives 11% of the conductivity.", "The grains' walls are taken to scatter every phonon. The conductivity in grains includes 0.40 W/(m K) of tunnelling, which was calculated again with the walls' scattering added to the modes' widths. The values by axis within one grain include tunnelling.", "Tunnelling isn't calculated again for the mean values without four-phonon scattering and with one isotope of each element, but is held at 0.40 W/(m K).", "By the fitted force constants, the lowest optical mode at Γ is 43 cm⁻¹, moving the atoms mostly along b, with 35% of its kinetic energy on O (15% on O3), 22% on P (13% on P2), 22% on Rb and 20% on V; and the lowest mode of the waves that double the cell, at q = (0, 0, 1/2), is 27 cm⁻¹, moving the atoms mostly along b, with 33% of its kinetic energy on O (12% on O3 and 10% on O4), 28% on Rb, 21% on P (11% on P2) and 18% on V. Under 40 cm⁻¹ the fit can be off by tens of cm⁻¹, and can hide a weak instability. A mode can be low because its atoms are heavy, so these shares needn't show which atom is held most loosely.", "A separate calculation of its harmonic spectrum, by frozen waves, found no imaginary mode at its own wavevectors.", "The remaining notes are on the crystal's structure and ground state.", "The crystal's relaxation began in space group P6_3mc with 24 atoms in the primitive cell, and didn't keep that symmetry.", "The magnetic order is undecided, since the lowest states are too close to rank with confidence.", "The gap depends on the order: in r²SCAN+U and on the same k-points, another state, with opposed spins and no net moment, has a gap that is 0.32 eV wider."]}, "run_times": {"this_property": ["Drawing of randomly displaced supercells: 3 s on 4 vCPUs (AMD EPYC).", "r²SCAN+U single point, 71 runs (spin-polarised): from 39 s (72 atoms, 2×2×2 k-mesh) to 9.0 min (120 atoms, 12 k-points) on 16 vCPUs, summing to 3.4 h.", "r²SCAN+U single point, with its SCF unconverged (96 atoms, 2×2×2 k-mesh, spin-polarised): 10 min on 16 vCPUs (AMD EPYC).", "r²SCAN+U single point (96 atoms, 2×2×2 k-mesh, spin-polarised): 18 min on 32 vCPUs (AMD EPYC).", "r²SCAN+U single point, 2 runs (spin-polarised): 21 min (120 atoms, 3 k-points) and 24 min (72 atoms, 12 k-points) on 16 vCPUs (AMD EPYC).", "PBEsol+U single point, 4 runs (24 atoms, spin-polarised): from 11 s (16 k-points, light settings) to 23 s (30 k-points) on 4 vCPUs (AMD EPYC), summing to 66 s.", "PBEsol+U search for the lowest filling of the orbitals, 2 runs (24 atoms, 12 k-points, spin-polarised, light settings): 12 s to 1.7 min each on 4 vCPUs (AMD EPYC).", "PBEsol+U relaxation, 2 runs (24 atoms, spin-polarised): 21 s (147 k-points, 2 steps) and 26 s (30 k-points, 10 steps) on 16 vCPUs (AMD EPYC).", "PBEsol+U single point with band energies, 2 runs (24 atoms, 147 k-points, spin-polarised): 21 s (bands at 8 k-points) and 31 s (bands at 59 k-points) on 16 vCPUs (AMD EPYC).", "PBEsol+U DFPT permittivity and Born charges with their ground state (24 atoms, 80 k-points, 320-point k-mesh for the field's response in a reduced basis, spin-polarised): 5.3 min on 16 vCPUs (AMD EPYC).", "phono3py and FourPhonon, phonon Boltzmann transport with three-phonon scattering and randomly sampled four-phonon processes, after a fit of force constants to given forces (24 atoms, 270 three-phonon q-points): 6.0 min on 16 vCPUs (Intel Xeon).", "Together these used 82 vCPU-hours."]}}